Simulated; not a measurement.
{"formula": "C4H4N8", "space_group": "P2_1/c", "property": "relaxed structure and formation energy", "method": {"name": "r²SCAN+rVV10", "program": "dft", "known_error": "On molecular and organic crystals with hydrogen in our tests, none with a Hubbard U, it put 14 formation energies 0.1 eV per atom below their measured enthalpies, and made volumes 5% too small, on average. Its competing phases and elements may have used any of our builds. Put on one zero, their energies agreed within 0.13 meV per atom in nine of ten, but about one magnetic run in fifty ended in another state."}, "notes": ["The hull is built from a list of measured and predicted phases of these elements, in the same method. Most of those were relaxed by a learned potential and then loosely by DFT, which in a few left the potential's cell as it was.", "The formation energy leaves out zero-point energy, which matters with so much hydrogen.", "The cohesive energy is relative to free atoms, and not to free molecules.", "An organic compound can lie far above the hull and still keep, since its bonds change only over high barriers.", "The groups are judged by their atoms' distances, and leave out bonds to metals.", "A label such as C1 counts that element's sites, in the structure's order.", "The formation energy is relative to graphite, H₂ molecules and N₂ molecules.", "In a crystal of molecules, the gap in r²SCAN+rVV10 was typically 35 to 45% narrower than by G₀W₀ in our tests."], "values": {"formation_energy_eV_per_atom": 0.356, "energy_above_hull_meV_per_atom": 511, "cohesive_energy_eV_per_atom": 4.55, "band_gap_eV": 2.48, "gap_is_direct": false, "least_direct_gap_eV": 2.56, "density_g_per_cm3": 1.71, "volume_Å3_per_atom": 9.97, "magnetic_order": "none", "covalent_groups_of_non_metals_per_formula_unit": {"C4H4N8": 1}, "dimensions_of_bonding": 0, "is_polar": false, "nearest_neighbours_Å": {"C–H": 1.07, "N–N": 1.25}, "neighbours": {"C1 and C2": "1 H at 1.07 to 1.08 Å, 1 C at 1.37 Å and 1 N at 1.36 to 1.37 Å (C–C–N 103 to 109°)", "H1 and H2": "1 C at 1.07 to 1.08 Å", "N1": "1 N at 1.29 Å and 1 C at 1.37 Å (N–N–C 110°)", "N2 and N4": "2 N at 1.25 to 1.36 Å (106 to 111° apart)", "N3": "2 N at 1.36 Å and 1 C at 1.36 Å"}, "lowest_mixture_of_other_formulas": [{"formula": "C3H6N6", "space_group": "P2_1/c", "share_of_atoms": 0.625, "formation_energy_eV_per_atom": -0.23}, {"formula": "N2", "space_group": "P4_2/mnm", "share_of_atoms": 0.25, "formation_energy_eV_per_atom": -0.047, "structure_is_from": "the Materials Project"}, {"formula": "C", "share_of_atoms": 0.125}], "energy_above_that_mixture_meV_per_atom": 511}, "measured": ["Measured at 93 K: a = 7.488 Å, b = 5.266 Å, c = 9.321 Å and β = 115.27° (Journal of the American Chemical Society, 2010; COD 4103001). The relaxed volume is 4.1% smaller. In the measured cell, the relaxed fractional coordinates put every atom but H within 0.09 Å of its measured place, and every H within 0.24 Å. A measured place of H is often rough, above all where it was found with X-rays, which hardly see H and put it too near the atom that it is bonded to.", "Measured: volume 10.52 Å³/atom (293 K, diffraction).", "Measured: volume 10.39 Å³/atom (93 K, diffraction).", "Measured: volume 10.18 Å³/atom (100 K, diffraction)."], "structure": {"cell": {"a": 7.41, "b": 5.226, "c": 9.199, "beta": 116.48}, "sites": [["C", "4e", 0.1577, 0.2266, 0.1544], ["C", "4e", 0.2799, 0.2159, 0.0791], ["H", "4e", 0.0756, 0.0767, 0.1796], ["H", "4e", 0.3274, 0.0635, 0.0255], ["N", "4e", 0.1492, 0.0257, 0.6998], ["N", "4e", 0.2589, 0.6187, 0.1571], ["N", "4e", 0.3391, 0.0366, 0.5827], ["N", "4e", 0.4622, 0.5794, 0.0291]], "relaxed_in": "r²SCAN+rVV10", "before_relaxation": {"source": "a measured one from the Crystallography Open Database", "space_group": "P2_1/c", "cell": {"a": 7.488, "b": 5.266, "c": 9.321, "beta": 115.27}, "sites": [["C", "4e", 0.1572, 0.2422, 0.1559], ["C", "4e", 0.2748, 0.227, 0.0785], ["H", "4e", 0.0805, 0.12, 0.1759], ["H", "4e", 0.3121, 0.101, 0.0291], ["N", "4e", 0.1559, 0.0128, 0.7052], ["N", "4e", 0.2681, 0.627, 0.1623], ["N", "4e", 0.3401, 0.0303, 0.5846], ["N", "4e", 0.4661, 0.5819, 0.0302]]}}, "notes_on_the_results": {"notes": ["DFT reaches this structure both by itself and after a learned potential has taken the relaxation's first steps. No distortion of lower symmetry was looked for, except any that an order of spins or orbitals brings, so the crystal may be unstable against one.", "The strongest bonds, judged by their lengths, form separate C₄H₄N₈ groups, and the shortest contact between those is H–N at 2.44 Å. Between atoms other than H it is C–N at 3.11 Å.", "Another structure of this formula, a measured one (COD 7205564) in space group P2_1/c too, made of separate C₄H₄N₈ molecules whose atoms are bonded differently, lies 60 meV per atom below the crystal. That structure has a formation energy of 0.296 eV per atom and 9.8 Å³ per atom, and is listed with 32 atoms in its primitive cell. On its own mesh of k-points, that structure's gap is 2.9 eV in r²SCAN+rVV10.", "No moments survive from a start with parallel spins.", "The band gap is indirect, from Γ to the zone-boundary point k = (0.5, 0, 0). The least direct gap lies at a point near k = (0.5, 0.24, 0). Here k is in the reciprocal axes of the conventional cell."]}, "run_times": {"relaxation_and_ground_state": ["The learned potential PET-MAD, first guess at the structure, which DFT may not use (32 atoms): 16 s on 4 vCPUs (AMD EPYC).", "r²SCAN+rVV10 single point, 2 runs (32 atoms, 36 k-points, spin-polarised): 9 to 11 s each on 16 vCPUs (Intel Xeon).", "r²SCAN+rVV10 relaxation, 4 runs (32 atoms): from 7 s (24 k-points, 10 steps) to 42 s (36 k-points, 16 steps) on 16 vCPUs, summing to 84 s.", "r²SCAN+rVV10 single point with band energies, 2 runs (32 atoms, 36 k-points): 10 s (bands at 21 k-points) and 16 s (bands at 89 k-points) on 16 vCPUs (Intel Xeon).", "Together these used 36 vCPU-minutes."]}}